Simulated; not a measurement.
{"formula": "Ca2LaNbO6", "space_group": "P2_1/c", "property": "refractive index and optical absorption", "method": {"name": "r²SCAN by independent particles, moved to HSE06's gap, without excitons, local fields, phonons or spin–orbit coupling", "program": "dft", "known_error": "In our tests on 54 crystals with direct gaps over 1.2 eV, it missed the refractive index measured below the gap by 3% on average, while Abbe numbers were about a quarter too high, and absorption near the edge was often only half the measured."}, "notes": ["r²SCAN misplaces the f levels of La, so the transitions from or to them are unreliable.", "The onsets share the error of HSE06's gap. In our tests on 35 oxides of early transition metals to which it gave over 4 eV, HSE06's gap was always wider than the measured one, mostly an edge of absorption, by 1.0 eV on average.", "The remaining notes are on the crystal's structure and ground state.", "The crystal lies 68 meV per atom above another structure of this formula, one built by analogy with a form of Ca₂NdNbO₆, in space group Pc.", "In a wide-gap oxide of Ti, V, Nb, Ta, Mo or W, the gap in r²SCAN is typically 0 to 15% below the measured edge of absorption, by our tests."], "values": {"refractive_index_at_long_wavelengths": 2.03, "electronic_permittivity": 4.12, "refractive_index_at_589_nm": 2.08, "refractive_index_at_589_nm_by_polarisation": {"at 47° from c": 2.05, "at 12° from a": 2.09, "along b": 2.09}, "birefringence_at_long_wavelengths": 0.037, "birefringence_at_589_nm": 0.04, "abbe_number": 31, "onset_of_direct_absorption_at_1_per_μm_eV": 5.16, "onset_above_band_gap_eV": 0.32, "onset_of_direct_absorption_at_10_per_μm_eV": 5.41, "direct_absorption_at_589_nm_per_μm": 0, "efficiency_of_an_ideal_solar_cell_0.5_μm_thick_by_direct_absorption_percent": 0.0}, "structure": {"cell": {"a": 5.643, "b": 5.998, "c": 10.029, "beta": 124.75}, "sites": [["Ca", "4e", 0.244, 0.0496, 0.7332], ["La", "2a", 0, 0, 0], ["Nb", "2d", 0.5, 0, 0.5], ["O", "4e", 0.1541, 0.0779, 0.2774], ["O", "4e", 0.2485, 0.6658, 0.0441], ["O", "4e", 0.4243, 0.2243, 0.087]], "relaxed_in": "r²SCAN", "starting_structure": "a calculated one from the Open Quantum Materials Database"}, "ground_state": {"method": "r²SCAN", "program": "dft", "energy_above_hull_meV_per_atom": 68, "magnetic_order": "none"}, "notes_on_the_results": {"notes": ["Every transition is moved up by 1.04 eV, which makes the least direct gap 5.06 eV, as in HSE06. The band gap in HSE06 is 4.84 eV, and without phonons nothing is absorbed between the two.", "The transition across r²SCAN's least direct gap, at Γ, is weak: its Kane energy 2|p|²/m is 0.24 eV, as a mean over polarisations. The first transition at that point whose mean Kane energy is 1 eV or more lies 0.48 eV higher.", "Some polarisation reaches 1 per μm at 5.12 eV, and at 5.23 eV all of them do, a spread of 0.11 eV. The first polarisation lies along b and the last perpendicular to the bc plane, 90° apart.", "Up to 12 eV, the mean ε₂, smoothed by 0.1 eV, has peaks of 6.5 at 6.1 eV, 4.9 at 7.6 eV and 5.0 at 10.8 eV."]}, "run_times": {"this_property": ["HSE06 single point with band energies (20 atoms, 24 k-points, bands at 6 k-points): 25 s on 16 vCPUs (Intel Xeon).", "r²SCAN single point with independent-particle optics (20 atoms, 75 k-points, 194 bands, k·p interpolation between the k-points): 2.2 min on 4 vCPUs (Intel Xeon).", "r²SCAN single point with independent-particle optics (20 atoms, 75 k-points, 1 k-point for the optics, 89 empty bands): 56 s on 4 vCPUs (Intel Xeon).", "Together these used 19 vCPU-minutes."]}}